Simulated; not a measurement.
{"property": "XPS core-level shifts at a defect", "host": "4H-SiC", "formula": "SiC", "space_group": "P6_3mc", "defect": "F on a site of C next to Si on a site of C", "symbol": "F_C–Si_C(-1)", "charge": -1, "series": ["Core-level shifts of F in 4H-SiC", "Core-level shifts of the host's atoms around a guest on a site of C next to Si on a site of C in 4H-SiC"], "method": "Every value is calculated by DFT, and not measured, in the plane-wave PAW program VASP 6.6.1. The cell has 160 sites, on a lattice from r²SCAN in our DFT code, with one mean-value k-point, a cutoff of 410 eV and the PAW files C, F and Si_GW. The start is the lowest state of this charge in an earlier search of many sites, shapes and spins, in r²SCAN and HSE06. Its relaxation is in the meta-GGA r²SCAN, as a closed shell. That state's bonds, charges and core levels are used to choose at most three atoms, within 5.5 Å of the defect. On that structure, r²SCAN, the screened hybrid HSE06 and the GGA PBEsol give each one's binding energy as the difference of two total energies (ΔSCF), without and with a whole core hole. Its electron leaves the cell, the valence electrons relax, and the atoms and the other core electrons are held. The hole has no spin, and there is no spin–orbit coupling. Such an energy holds a constant of the PAW file, so only its shift is given, from a reference in the same supercell. Our own code aligns each cell with the perfect one by its far atoms' core levels, and takes out the potential of a charged defect's images, as Kumagai and Oba's point charges (Phys. Rev. B 89, 195205) in the crystal's calculated static permittivity. Bader charges are from critic2, with the smooth valence density summed in the whole density's basins, so they can differ from all-electron ones. The warm-ups start from neutral atoms' density, which in a charged cell draws a harmless warning from VASP's mixer (BRMIX).", "definitions": "A positive shift is to a higher binding energy. It's that between two peaks of one sample, with one Fermi level, in the limit of few defects. A defect that moves the Fermi level also moves all the peaks together, which isn't counted. A charged defect's own potential is counted, with no screening by free carriers or by a nearby defect of the other sign. The initial-state part is from the Kohn–Sham core level in the ground state, and the screening part is the rest, which is negative where the electrons screen the hole better than at the reference. The final state is the one that an SCF with a closed shell reached, and there are no satellites, widths or intensities. Few atoms lie beside a dilute defect, so a shift doesn't show that its peak could be seen. A small v is a vacancy.", "lab_check": "This method missed its lab check, whose mark was a mean miss of 25%. On 36 shifts of a host's atom with one or two known bonds changed, r²SCAN's mean miss was 0.63 eV, or 56% of the measured shifts' mean size (59% in HSE06 and 52% in PBEsol). Of the 34 that were measured at 0.3 eV or more, it gave 33 the right sign and 1 almost no shift, but it gave the smaller shift of Si–H in silicon the wrong sign. All are lines of O, C, Si, Ge or As, so no metal's line was checked, and none was measured at a lone defect in a bulk crystal. They are of the same bond at a surface, at an interface or in a film, where its strain, screening and charge differ. Our shift was too large in 13 of the 14 where our defect was charged (mostly O–H), and too small in 15 of the 22 where it was neutral. On 6 shifts between two forms of a guest, mostly in heavily doped or implanted samples, r²SCAN's mean miss was 2.55 eV (89%), with every sign right. Most of that miss is from two shifts in SiO₂ between forms of opposite charge, which it made about 2.5 times too large.", "known_error": "In our tests in r²SCAN, a cell about twice as large moved 35 shifts at 16 charged defects by a mean 0.02 eV (1.5% of their mean size) and at most 0.08, and 12 shifts at 6 neutral ones by a mean 0.04 eV (6%) and at most 0.15, at a deep defect in silicon. A cutoff of 600 eV with harder PAW files for the light elements moved 20 shifts by a mean 0.01 eV (0.7%). Like atoms' core levels in the perfect cells differ by up to 0.04 eV, and mostly by under 0.01, so a shift of under 0.1 eV means little. Searching 61 defects again, with three times the random moves, found a lower state at 7 of their 183 stable charges (4%).", "notes": ["In our tests on a few gas molecules, the frozen core of this PAW file for Si made Si 2p shifts about 10% larger than all-electron ΔSCF's in PySCF with bonds to F or Cl, and about 20% with bonds to O."], "lines": [{"line": "F 1s", "atom": "F1", "which": "the defect's own F", "neighbours_in_r²SCAN": "1 Si at 1.60 Å", "against": "the line of F_C(+1) in the same crystal", "shift_eV": {"r²SCAN": -2.02, "HSE06": -2.04, "PBEsol": -1.86}, "agreement_between_methods": "The three methods agree on the sign. They span 0.18 eV, or 9% of their mean size.", "parts_in_r²SCAN_eV": {"initial_state": -2.1, "screening": 0.08}, "alignment_and_images_included_in_r²SCAN_eV": -0.6, "reference_sites_in_r²SCAN": [{"neighbours": "2 Si at 1.79 to 1.80 Å", "Bader_charge_e": -0.99}]}, {"line": "Si 2p", "atom": "Si2", "which": "part of the defect itself, on no site of Si's own or sharing one", "neighbours_in_r²SCAN": "4 Si at 2.17 to 2.21 Å", "against": "the mean line of Si's sites in the perfect crystal", "shift_eV": {"r²SCAN": -3.23, "HSE06": -3.18, "PBEsol": -2.93}, "agreement_between_methods": "The three methods agree on the sign. They span 0.30 eV, or 10% of their mean size.", "parts_in_r²SCAN_eV": {"initial_state": -2.85, "screening": -0.38}, "alignment_and_images_included_in_r²SCAN_eV": -0.26, "reference_sites_in_r²SCAN": [{"share": 0.5, "neighbours": "4 C at 1.88 to 1.89 Å", "Bader_charge_e": 2.74, "shift_from_the_mean_eV": -0.02}, {"share": 0.5, "neighbours": "4 C at 1.89 to 1.90 Å", "Bader_charge_e": 2.73, "shift_from_the_mean_eV": 0.02}]}, {"line": "C 1s", "atom": "C17", "which": "of the C at and around the defect, the one with the largest initial-state shift, which is on or near a site of its own, 3.9 Å from the nearest part of the defect", "neighbours_in_r²SCAN": "4 Si at 1.83 to 1.90 Å", "against": "the line of C on the same kind of site in the perfect crystal", "shift_eV": {"r²SCAN": -0.74, "HSE06": -0.78, "PBEsol": -0.68}, "shift_from_the_mean_line_of_all_its_sites_eV": {"r²SCAN": -0.77, "HSE06": -0.81, "PBEsol": -0.71}, "agreement_between_methods": "The three methods agree on the sign. They span 0.10 eV, or 14% of their mean size.", "parts_in_r²SCAN_eV": {"initial_state": -0.67, "screening": -0.07}, "alignment_and_images_included_in_r²SCAN_eV": -0.24, "reference_sites_in_r²SCAN": [{"is_this_atom's": true, "share": 0.5, "neighbours": "4 Si at 1.88 to 1.90 Å", "Bader_charge_e": -2.73, "shift_from_the_mean_eV": -0.03}, {"share": 0.5, "neighbours": "4 Si at 1.89 Å", "Bader_charge_e": -2.73, "shift_from_the_mean_eV": 0.03}]}], "structure_in_r²SCAN": {"shape": "One F lies 0.86 Å from a 4-fold site of C, with 1 Si at 1.60 Å. One Si lies on a 4-fold site of C, with 4 Si at 2.17 to 2.21 Å. Those two atoms are 2.99 Å apart. Of the host's other atoms, these have drawn together: Si–Si from 3.08 to 2.36 Å. The site of C that holds F is of kind 2 of 2, which has 4 Si at 1.89 Å in the perfect crystal. The site of C that holds Si is of kind 2 of 2, which has 4 Si at 1.89 Å in the perfect crystal.", "largest_force_eV_per_Å": 0.03, "triplet_above_the_closed_shell_at_this_structure_and_k_point_eV": 0.76, "nearest_and_most_shifted_atoms": {"columns": "atom, x, y and z (Å from the defect's middle), and initial-state shift (eV; C 1s, F 1s and Si 2p) from its own site in the perfect crystal, or for one of the defect's own atoms from its reference", "rows": ["F1 0.608 1.295 -0.428 -2.10", "Si2 -0.608 -1.294 0.428 -2.85", "Si3 0.731 1.178 -2.017 +0.20", "Si4 -2.491 -0.487 1.131 -0.96", "Si5 -0.778 -1.480 -1.732 -0.75", "Si6 -0.752 -3.395 1.095 -0.77", "Si7 1.192 -0.321 1.268 -1.39", "Si8 -0.739 2.093 1.244 -1.02", "Si9 2.152 1.838 1.188 -0.47", "C10 0.740 2.996 -2.252 -0.44", "C11 -0.843 0.295 -2.313 -0.44", "C12 2.310 0.255 -2.195 -0.20", "C13 2.390 -1.544 0.400 -0.62", "C14 -0.805 3.820 0.408 -0.40", "C15 2.224 3.704 0.410 -0.21", "C16 -2.320 1.240 0.426 -0.26", "C17 -0.879 2.094 3.112 -0.67"]}, "references": {"F_C(+1)": "One F lies 0.86 Å from a 4-fold site of C, with 2 Si at 1.79 to 1.80 Å. The site of C that holds F is of kind 2 of 2, which has 4 Si at 1.89 Å in the perfect crystal."}, "primitive_cell_Å": ["3.0779 0.0000 0.0000", "-1.5390 2.6655 0.0000", "0.0000 0.0000 10.0772"], "supercell_matrix": [[0, 4, 0], [2, -1, -1], [-5, -2, 0]], "nearest_image_Å": 12.3}, "run_times": ["r²SCAN relaxation in VASP, with core levels and a triplet's single point, 2 runs (160 atoms): 414 to 634 s each on 16 vCPUs (AMD EPYC).", "r²SCAN relaxation of the perfect cell in VASP, with core levels and Bader charges (160 atoms): 369 s on 16 vCPUs (AMD EPYC).", "r²SCAN single point in VASP, and its Bader charges in critic2, 3 runs (160 atoms): 179 to 229 s each on 16 vCPUs (AMD EPYC, Intel Xeon).", "r²SCAN single points without a core hole and with each, in VASP, from a semilocal warm-up, 4 runs (160 atoms): 379 to 802 s each on 16 vCPUs (AMD EPYC).", "HSE06 single point without a core hole, in VASP, from a semilocal warm-up, 3 runs (160 atoms): 336 to 651 s each on 16 vCPUs (AMD EPYC, Intel Xeon).", "HSE06 single point with a core hole, in VASP, from a semilocal warm-up, 8 runs (160 atoms): 397 to 755 s each on 16 vCPUs (AMD EPYC).", "PBEsol single points without a core hole and with each, in VASP, from a semilocal warm-up, 4 runs (160 atoms): 191 to 492 s each on 16 vCPUs (AMD EPYC, Intel Xeon).", "PBEsol single point without a core hole, in VASP, from a semilocal warm-up (160 atoms): 72 s on 16 vCPUs (AMD EPYC)."]}